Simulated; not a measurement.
{"formula": "Al2SiO5", "space_group": "Pnma", "property": "point defect", "of": {"defect": "Si on Al's site", "site": ["Al", "4c", 0.1549, 0.25, 0.3575]}, "method": {"name": "HSE06 supercell at one k-point, with the atoms held where r²SCAN left them after a search in PBEsol, and corrected for its size", "program": "VASP 6.6.1, with our DFT code for the band gap and the permittivities, and pydefect 0.10.1 for the correction"}, "notes": ["Charges from +1 to −1 were calculated, in a supercell of 64 atoms whose images lie 9.5 Å apart. There, at one mean-value k-point, away from Γ, VASP relaxed twelve defect structures with PBEsol, and then, with r²SCAN, the best at each charge that the defect held. A relaxation stops, often at its first step in the second functional, once it is predicted to gain under 4 meV more in the first or 8 meV in the second, and that gain is counted. One that runs out of steps may have up to 50 meV left. The size correction (after Kumagai and Oba) uses a static permittivity of 6.5 to 7.5 by axis. Of two sites it is on the one that is lowest at a charge of +1, by 0.51 eV in PBEsol. Its other charges were started only there, and on another site its levels may differ.", "Only the nearest neighbours are listed, so longer bonds may be left out.", "The remaining notes are on the crystal's structure and ground state.", "The gap in r²SCAN is typically 20 to 30% too narrow, by our tests."], "caution": "Some of these results are doubtful; see the notes after them.", "structure": {"cell": {"a": 7.68, "b": 5.767, "c": 7.499}, "sites": [["Al", "4a", 0, 0, 0], ["Al", "4c", 0.1549, 0.25, 0.3575], ["Si", "4c", 0.3403, 0.25, 0.8464], ["O", "4c", 0.0017, 0.25, 0.5231], ["O", "4c", 0.0665, 0.25, 0.1431], ["O", "4c", 0.4091, 0.25, 0.6399], ["O", "8d", 0.2227, 0.0143, 0.8742]], "relaxed_in": "r²SCAN", "starting_structure": "a measured one from the Crystallography Open Database"}, "values": {"host_band_gap_eV": 7.07, "stable_charges": null, "transition_levels": [{"charges": "+1/-1", "above_valence_band_eV": null, "below_conduction_band_eV": null}]}, "ground_state": {"method": "r²SCAN", "program": "our DFT code", "energy_above_hull_meV_per_atom": 0, "magnetic_order": "none"}, "notes_on_the_results": {"notes": ["VASP then ran HSE06 on three of the defect's structures and on the perfect cell, with the atoms held. Those are the states that were stable in r²SCAN or might become so, and the hybrid hasn't tested any other charge. The valence-band top is the perfect cell's highest level, moved by r²SCAN's step from its k-point to the true top, and the gap of 7.1 eV is HSE06's by our DFT code.", "As the Fermi level rises through the gap, the defect's charge seems to go from +1 to −1. (+1/−1) isn't settled: at a charge of 0, the study in r²SCAN, with self-interaction taken out, traps its electron, and the hybrid binds it less than that study does, and by under 0.6 eV if at all, on a structure from that study. Whatever that state's energy, the charges +1 and −1 cross 6.34 eV above the valence-band top and 0.73 eV below the conduction-band bottom, so the donor level is at least that deep. The charge of −1 may not be stable at all, since the state at a charge of 0 may lie lower.", "Counting from the valence-band top, the study from r²SCAN's energies, in the same gap, has (+1/0) at 6.05 eV; (0/−1) unsettled at 6.66 eV. That study's energy at a charge of 0 isn't plain r²SCAN's, whose self-interaction tends to spread a carrier. The trapped electron's energy is taken from its orbital, as calculated in the same structure without that carrier. Not all of that study's levels are settled.", "At a charge of +1, it has 4 O at 1.61 to 1.68 Å, where Al had 4 O at 1.71 to 1.80 Å. At a charge of −1, it has 3 O at 1.66 to 1.88 Å, where Al had 4 O at 1.71 to 1.80 Å (of which 1 O is now 2.50 Å away), and lies 0.3 Å off the site, and one O atom has moved 0.8 Å away from the defect's site.", "With self-interaction taken out, the study in r²SCAN traps an electron 1.02 eV from the conduction-band bottom, at a charge of 0. Methods can differ by half an eV or more on such a carrier, even on one structure.", "These further numbers aren't settled. A state at a charge of 0 isn't counted, since a carrier is bound less than in r²SCAN with its self-interaction taken out. If it is counted, then by HSE06's own states, at +1, 0 and −1, the metastable (+1/0) lies 0.09 eV below the conduction-band bottom.", "HSE06 often makes so wide a gap too narrow, by a few tenths of an eV or, in the widest, by over 2 eV, so levels may lie further from one edge or both than is given, and one just inside the true gap may be missed.", "Another form of this crystal is 5 meV per atom lower, so this one may be unstable to a distortion that this supercell can't hold."], "on_the_method": {"known_error": "This sort of defect wasn't checked systematically, but donors' levels deeper than 0.1 eV were 0.3 eV from measured ones on average, and anion vacancies' 0.5 eV."}}, "run_times": {"this_property": ["Our DFT code, r²SCAN single point (32 atoms, 36 k-points): 11 s on 4 vCPUs (AMD EPYC).", "Our DFT code, HSE06 single point with band energies (32 atoms, 16 k-points, bands at 2 k-points): 62 s on 16 vCPUs (AMD EPYC).", "Our DFT code, r²SCAN single point with band energies (32 atoms, 54 k-points, bands at 4 k-points): 15 s on 4 vCPUs (AMD EPYC).", "Our DFT code, r²SCAN DFPT Γ-point phonons, permittivity and Born charges with their ground state (32 atoms, 36 k-points, further k-points of its own for the field's response): 47 s on 16 vCPUs (AMD EPYC).", "pydefect, finite-size charge corrections, 20 runs: 1 to 3 s each on 4 vCPUs, summing to 40 s.", "Its runs, timed or not, include those on the perfect crystal, and the semilocal search for the defect's structures."]}}